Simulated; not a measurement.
{"formula": "CoTa3(PO4)6", "space_group": "P1", "property": "magnetic ground state among collinear orders", "method": {"name": "r²SCAN+U (U = 2.3 eV on Co)", "program": "dft", "known_error": "On oxides and halides with a U in our tests, it told rightly whether a magnet has a net moment or is an antiferromagnet in 158 of 184, missed measured ordered moments by 0.3 μB on average, and gave an order to 10 of 11 that really have none. Its competing phases and elements may have used any of our builds. Put on one zero, their energies agreed within 0.13 meV per atom in nine of ten, but about one magnetic run in fifty ended in another state."}, "notes": ["The moments are spins alone, and a site's is that within a sphere whose radius is about 0.4 of its atom's shortest bond.", "A label such as O20 counts that element's sites, in the structure's order.", "The values with spin–orbit coupling rest on a further run, with no atom moved and the spins started along c. All the others leave it out.", "In our tests on oxides, the gap in r²SCAN with a U missed measured ones by 0.5 eV on average, and was about as often too wide as too narrow.", "With a U, an order of the d orbitals can distort a crystal far more than it really does."], "caution": "Some of these results are doubtful; see the notes after them.", "values": {"magnetic_order": "ferromagnetic", "kind_of_order_is_decided_in_this_method": false, "net_moment_μB_per_formula_unit": 4.0, "magnetisation_T": 0.098, "site_moments_μB": {"Co": 3.14, "O20": 0.06, "O5": 0.09, "O2": 0.06, "O22": 0.06, "O4": 0.07, "O18": 0.1}, "with_spin_orbit": {"sizes_of_spin_moments_μB": {"Co": 3.14}, "net_spin_moment_μB_per_formula_unit": 4.0}, "without_it_on_the_same_k_points": {"sizes_of_spin_moments_μB": {"Co": 3.14}, "net_spin_moment_μB_per_formula_unit": 4.0}, "list_of_orders": [{"order": "spins opposed in none of the Co–Co pairs at 8.61 Å and all at 8.91 Å", "energy_meV_per_magnetic_atom": -0.3}, {"order": "spins opposed in half of the Co–Co pairs at 8.61 Å and all at 8.91 Å", "energy_meV_per_magnetic_atom": -0.3}, {"order": "spins opposed in half of the Co–Co pairs at 8.61 Å and none at 8.91 Å", "energy_meV_per_magnetic_atom": -0.3}, {"order": "spins opposed in all of the Co–Co pairs at 8.61 Å and none at 8.91 Å", "energy_meV_per_magnetic_atom": -0.3}, {"order": "parallel spins", "energy_meV_per_magnetic_atom": 0}]}, "structure": {"cell": {"a": 8.606, "b": 8.613, "c": 8.908, "alpha": 118.64, "beta": 90.25, "gamma": 119.93}, "sites": [["Co", "1a", 0, 0, 0], ["Ta", "1a", 0.2152, 0.4291, 0.6481], ["Ta", "1a", 0.4992, 0.9967, 0.4967], ["Ta", "1a", 0.7146, 0.4271, 0.1423], ["P", "1a", 0.1089, 0.4872, 0.3126], ["P", "1a", 0.318, 0.2056, 0.8225], ["P", "1a", 0.3802, 0.2045, 0.3138], ["P", "1a", 0.6134, 0.9314, 0.8255], ["P", "1a", 0.8241, 0.9309, 0.3134], ["P", "1a", 0.8902, 0.5024, 0.8221], ["O", "1a", 0.0727, 0.5137, 0.796], ["O", "1a", 0.1083, 0.3144, 0.1513], ["O", "1a", 0.1409, 0.4931, 0.4861], ["O", "1a", 0.1565, 0.0464, 0.8449], ["O", "1a", 0.2037, 0.049, 0.1542], ["O", "1a", 0.2692, 0.7078, 0.3518], ["O", "1a", 0.2779, 0.3487, 0.7963], ["O", "1a", 0.3573, 0.3448, 0.4886], ["O", "1a", 0.3613, 0.0872, 0.6525], ["O", "1a", 0.4359, 0.0757, 0.3462], ["O", "1a", 0.4444, 0.7208, 0.7964], ["O", "1a", 0.5019, 0.3633, 0.9838], ["O", "1a", 0.5516, 0.3601, 0.2853], ["O", "1a", 0.5681, 0.9262, 0.6552], ["O", "1a", 0.6173, 0.1176, 0.9862], ["O", "1a", 0.6409, 0.9074, 0.3501], ["O", "1a", 0.7276, 0.2907, 0.6508], ["O", "1a", 0.7956, 0.9502, 0.8515], ["O", "1a", 0.8099, 0.7311, 0.2848], ["O", "1a", 0.8399, 0.9472, 0.1545], ["O", "1a", 0.8623, 0.4772, 0.9823], ["O", "1a", 0.8972, 0.6886, 0.8453], ["O", "1a", 0.9238, 0.4742, 0.2858], ["O", "1a", 0.9901, 0.1282, 0.4882]], "relaxed_in": "r²SCAN+U (U = 2.3 eV on Co)", "starting_structure": "a guess, made by putting other elements into another crystal's structure, and relaxing or resizing it with learned potentials"}, "ground_state": {"method": "r²SCAN+U", "program": "dft", "energy_above_hull_meV_per_atom": 0}, "notes_on_the_results": {"notes": ["By their coarse meshes of k-points, the list's energies can be several meV off.", "The crystal's structure is within 0.1 Å of space group R3.", "The crystal's relaxation began in space group R3 with 34 atoms in the primitive cell, and didn't keep that symmetry.", "The magnetic order is undecided, since the lowest states are too close to rank with confidence. One of them has opposed spins and no net moment, and the values are for another. The spins lie 8.6 Å or more apart and hardly couple, so they would be paramagnetic at all but the lowest temperatures.", "No state is clearly lower than this one, of those found from nine collinear starts. The list's distances and energies, per Co, are from rougher runs with fewer k-points, on the structure relaxed from parallel spins. With the full k-points, and relaxed only where that promised a gain, the best other state lies 0.2 meV per Co lower. That is so slight that parallel spins are shown by convention. The list leaves out further states, from 0.0 up.", "The electrons with a U may settle in several states, and this is the lowest that a search found in this cell. The orbitals with a U have less symmetry than the starting structure, and the atoms were free to follow."]}}